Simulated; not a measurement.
{"formula": "WO3", "space_group": "P2_1/c", "property": "relaxed structure and ground state", "method": {"name": "LDA", "program": "dft", "in_general": "The crystal is relaxed with density functional theory in a plane-wave PAW code, using LDA, the local density approximation, with spin. DFT starts from a learned potential's guess (PET-MAD or PET-OMat) where that lies near the starting structure, and from the starting structure too where the guess goes far. A few collinear magnetic orders are tried wherever a moment survives, and the relaxation keeps the starting symmetry unless such an order lowers it. All this is at 0 K, for perfectly ordered crystals, without zero-point energy, spin–orbit coupling, a Hubbard U or long-range dispersion forces.", "caveats": ["Its PAW files were made for PBE, and in tests two programs' LDA formation energies typically differed by 0.01 eV per atom, and by 0.02 in oxides."]}, "structure": {"cell": {"a": 7.391, "b": 7.393, "c": 10.553, "beta": 133.82}, "sites": [["W", "4e", 0.0441, 0.0141, 0.2782], ["W", "4e", 0.4864, 0.5119, 0.7204], ["O", "4e", 0.034, 0.2445, 0.7396], ["O", "4e", 0.217, 0.0132, 0.9929], ["O", "4e", 0.2315, 0.0206, 0.5077], ["O", "4e", 0.2724, 0.5423, 0.2771], ["O", "4e", 0.2816, 0.5417, 0.7774], ["O", "4e", 0.5192, 0.7441, 0.2281]], "relaxed_in": "LDA", "starting_structure": "a measured one from the Crystallography Open Database", "before_relaxation": {"space_group": "P2_1/c", "cell": {"a": 7.306, "b": 7.54, "c": 10.527, "beta": 133.06}, "sites": [["W", "4e", 0.0269, 0.0353, 0.2807], ["W", "4e", 0.4606, 0.5269, 0.7141], ["O", "4e", 0.0219, 0.2432, 0.7318], ["O", "4e", 0.2088, 0.016, 0.9944], ["O", "4e", 0.2219, 0.0383, 0.5046], ["O", "4e", 0.2813, 0.5364, 0.2839], ["O", "4e", 0.2919, 0.535, 0.7894], ["O", "4e", 0.4992, 0.7395, 0.2152]]}}, "values": {"volume_Å3_per_atom": 13.0, "density_g_per_cm3": 7.4, "formation_energy_eV_per_atom": -2.463, "band_gap_eV": 1.4, "least_direct_gap_eV": 1.4, "magnetic_order": "none"}, "measured": ["Measured at an unlisted temperature: a = 7.306 Å, b = 7.540 Å, c = 10.527 Å and β = 133.06° (Loopstra and Rietveld, Acta Crystallographica B 25, 1420, 1969; COD 2106382). The relaxed volume is 1.8% smaller. In the measured cell, the relaxed fractional coordinates put every atom within 0.22 Å of its measured place."], "notes_on_the_results": {"notes": ["Relaxed WO₃: space group P2_1/c, 32 atoms in the primitive cell, 13.00 Å³ per atom, 7.40 g/cm³", "Neighbours: W1 and W2 have 6 O at 1.77 to 2.07 Å [WO₆ octahedron, uneven bonds, angles 80 to 100°]. O1, O4, O5 and O6 have 2 W at 1.81 to 1.99 Å (157 to 160° apart). O2 and O3 have 2 W (1 at 1.77 and 1 at 2.07 Å) (163 to 167° apart). The shortest W–W distance is 3.72 Å.", "DFT ends in this structure both from the starting structure and from a learned potential's guess.", "Formation energy: −2.463 eV per atom, from bcc W (space group Im-3m) and O₂ molecules.", "Magnetism: no moments survive from a start with parallel spins.", "Band gap (LDA): 1.40 eV, direct, at Γ."]}, "run_times": {"this_calculation": ["The learned potential PET-MAD, first guess at the structure, which DFT may not use (32 atoms): 19 s on 4 vCPUs (Intel Xeon).", "LDA single point, 2 runs (32 atoms, 24 k-points, spin-polarised): 19 s each on 4 vCPUs (AMD EPYC).", "LDA relaxation, 4 runs (32 atoms): from 16 s (96 k-points, 2 steps) to 83 s (24 k-points, 19 steps) on 16 vCPUs, summing to 2.3 min.", "LDA single point with band energies (32 atoms, 3×3×3 k-mesh, bands at 47 k-points): 17 s on 16 vCPUs (AMD EPYC).", "LDA single point with band energies (32 atoms, 3×3×3 k-mesh, bands at 15 k-points): 17 s on 4 vCPUs (Intel Xeon).", "Together these used 47 vCPU-minutes."]}}